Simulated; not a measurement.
{"formula": "ZnInGaSe4", "space_group": "I-4", "property": "Seebeck coefficient against doping and temperature", "of": {"carriers": "holes"}, "method": {"name": "Boltzmann equation at a constant relaxation time, on r²SCAN's bands with spin–orbit coupling and without rVV10", "program": "The DFT code and BoltzTraP2 26.3.1", "known_error": "In our only tests with gaps over 1 eV in r²SCAN, on three oxides and TiCoSb, whose gaps reach 2.2 eV, it fell short of all 14 measured coefficients, typically by a third."}, "notes": ["BoltzTraP2 interpolated the bands from 212 k-points that symmetry leaves distinct, and misses further points near the edges by about 1 meV.", "Each mass is that of one parabolic band with as many holes and the same conductivity or Seebeck coefficient.", "The values without an axis are for grains of all orientations side by side.", "While one sign of carrier conducts, the coefficient depends on how the relaxation time changes with energy, and not on its length. The second set of values has scattering in proportion to the density of states, which in doped crystals missed measurements by more, nearly always falling short, and sometimes had the wrong sign.", "Doping only moves the Fermi level in the static crystal's bands, which is crude at 10²¹ per cm³. Phonon drag and polarons are left out, and whether the crystal can be so doped or so heated isn't calculated.", "The remaining notes are on the crystal's structure and ground state.", "The gap in r²SCAN+rVV10 is typically 20 to 30% too narrow, by our tests."], "caution": "Some of these results are doubtful; see the notes after them.", "values": {"net_doping_per_cm3": [1e+18, 1e+19, 1e+20, 1e+21], "seebeck_coefficient_microvolt_per_K": {"300 K": [505, 314, 152, 53], "600 K": [629, 432, 245, 104], "900 K": [700, 502, 309, 146]}, "seebeck_coefficient_with_scattering_by_density_of_states_microvolt_per_K": {"300 K": [380, 200, 86, 19], "600 K": [524, 330, 159, 42], "900 K": [600, 403, 216, 69]}, "seebeck_coefficient_by_axis_microvolt_per_K": {"a": {"300 K": [500, 311, 152, 53], "600 K": [629, 432, 245, 104], "900 K": [700, 503, 310, 146]}, "c": {"300 K": [516, 323, 153, 52], "600 K": [630, 432, 244, 103], "900 K": [699, 501, 307, 144]}}, "conductivity_over_relaxation_time_1e18_per_ohm_m_s": {"300 K": [0.037, 0.36, 3.5, 30], "600 K": [0.034, 0.33, 3.3, 29], "900 K": [0.031, 0.31, 3.0, 27]}, "conductivity_over_relaxation_time_by_axis_1e18_per_ohm_m_s": {"a": {"300 K": [0.04, 0.39, 3.6, 32], "600 K": [0.035, 0.35, 3.5, 31], "900 K": [0.033, 0.33, 3.2, 29]}, "c": {"300 K": [0.031, 0.31, 3.1, 26], "600 K": [0.03, 0.3, 2.9, 25], "900 K": [0.027, 0.27, 2.7, 24]}}, "undoped_seebeck_coefficient_microvolt_per_K": {"900 K": -586}, "undoped_seebeck_coefficient_with_scattering_by_density_of_states_microvolt_per_K": {"900 K": -899}, "undoped_seebeck_coefficient_by_axis_microvolt_per_K": {"a": {"900 K": -586}, "c": {"900 K": -587}}, "undoped_conductivity_over_relaxation_time_1e18_per_ohm_m_s": {"900 K": 0.00021}, "undoped_conductivity_over_relaxation_time_by_axis_1e18_per_ohm_m_s": {"a": {"900 K": 0.00022}, "c": {"900 K": 0.00019}}, "undoped_carriers_of_each_sign_per_cm3": {"900 K": 1200000000000000.0}, "fermi_level_below_the_valence_band_top_eV": {"300 K": [-0.07, -0.01, 0.07, 0.25], "600 K": [-0.22, -0.1, 0.03, 0.24], "900 K": [-0.4, -0.22, -0.04, 0.21]}, "conductivity_mass_in_electron_masses": {"300 K": [0.76, 0.78, 0.81, 0.94], "600 K": [0.84, 0.84, 0.86, 0.97], "900 K": [0.91, 0.92, 0.93, 1.0]}, "seebeck_mass_in_electron_masses": {"300 K": [1.1, 1.1, 1.3, 1.8], "600 K": [1.4, 1.4, 1.5, 1.9], "900 K": [1.6, 1.7, 1.7, 2.0]}, "highest_power_factor_over_relaxation_time_1e10_W_per_m_K2_s": {"300 K": 8.8, "600 K": 31, "900 K": 58}, "doping_at_that_power_factor_per_cm3": {"300 K": 3e+20, "600 K": 1e+21, "900 K": 1e+21}, "seebeck_coefficient_at_that_power_factor_microvolt_per_K": {"300 K": 95, "600 K": 104, "900 K": 146}, "with_a_coefficient_of_at_least_100_microvolt_per_K": {"highest_power_factor_over_relaxation_time_1e10_W_per_m_K2_s": {"300 K": 8.8}, "doping_at_that_power_factor_per_cm3": {"300 K": 3e+20}, "seebeck_coefficient_at_that_power_factor_microvolt_per_K": {"300 K": 102}}, "gap_of_these_bands_eV": 1.62}, "structure": {"cell": {"a": 5.556, "c": 11.401}, "sites": [["Zn", "2a", 0, 0, 0], ["In", "2c", 0, 0.5, 0.25], ["Ga", "2b", 0, 0, 0.5], ["Se", "8g", 0.2193, 0.2733, 0.6261]], "relaxed_in": "r²SCAN+rVV10", "starting_structure": "a calculated one, made by putting other elements into a structure from the Materials Project or the Crystallography Open Database and relaxing it with the learned potential PET-OMat"}, "ground_state": {"method": "r²SCAN+rVV10", "program": "dft", "energy_above_hull_meV_per_atom": 3, "magnetic_order": "none"}, "notes_on_the_results": {"notes": ["The bands have a gap of 1.62 eV, against a gap of 1.74 eV without spin–orbit coupling.", "Within 0.3 eV of their top, the valence bands have maxima at Γ (one valley) and at Γ (one valley, 0.05 eV lower).", "The undoped values hang on the gap, and the coefficient above all on the assumption that electrons and holes have the same relaxation time. At 900 K they hold only for a perfect crystal, since a real one's defects can outnumber so few carriers. At 900 K the coefficient can be tens of μV/K off, since the sums count no state over 18 kT from the Fermi level. At 300 and 600 K the gap is too wide for the sums to give them.", "The highest power factor is sought among the dopings of 10¹⁷ to 10²¹ per cm³ that give the coefficient the carriers' own sign, and leave the Fermi level within 0.5 eV of the gap. At 600 and 900 K it is still rising at one of those limits. At 300 K its coefficient is under 100 μV/K in size, so the carriers' own conduction of heat would leave a poor thermoelectric."]}, "run_times": {"this_property": ["r²SCAN single point, 2 runs (7 atoms): 7 s (4×4×4 k-mesh) and 13 s (245 k-points) on 4 vCPUs (AMD EPYC).", "r²SCAN single point with band energies, 2 runs (7 atoms, 4×4×4 k-mesh): 8 s (bands at 3 k-points) and 13 s (bands at 49 k-points) on 4 vCPUs (AMD EPYC).", "r²SCAN+SOC single point with band energies, 3 runs (7 atoms, 4×4×4 k-mesh): from 14 s (bands at 39 k-points) to 39 s (bands at 112 k-points) on 16 vCPUs (Intel Xeon), summing to 83 s.", "r²SCAN+SOC single point with band energies (7 atoms, 4×4×4 k-mesh, bands at 3 k-points): 28 s on 4 vCPUs (Intel Xeon).", "BoltzTraP2, band interpolation and Boltzmann transport (7 atoms, 10 bands, 212 irreducible k-points): 13 s on 4 vCPUs (AMD EPYC).", "BoltzTraP2, band interpolation and search for valleys (7 atoms, 10 bands, 212 irreducible k-points): 13 s on 4 vCPUs (AMD EPYC).", "Together these used 28 vCPU-minutes."]}}